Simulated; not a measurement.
{"formula": "Ca2Zn4Ge3Si", "space_group": "P-4m2", "property": "plasma frequency and Fermi velocity", "method": {"name": "r²SCAN", "program": "The DFT code and BoltzTraP2 26.3.1", "known_error": "In our tests on 28 metals, its plasma frequencies missed the measured ones by 13% in the median and were mostly too high, most of all in the magnets Fe and FeSn, at 1.7 and 2.6 times the measured."}, "notes": ["BoltzTraP2 interpolated the bands from 4761 irreducible k-points. The sums over the Fermi surface are at 300 K, without spin–orbit coupling. The plasma frequency is Drude's, unscreened. All electrons are taken to have one mean free path λ, which isn't calculated. Correlations that make electrons heavier are left out."], "structure": {"cell": {"a": 4.213, "c": 10.577}, "sites": [["Ca", "2g", 0, 0.5, 0.2503], ["Zn", "1a", 0, 0, 0], ["Zn", "1b", 0.5, 0.5, 0], ["Zn", "2g", 0, 0.5, 0.6335], ["Ge", "1c", 0.5, 0.5, 0.5], ["Ge", "2g", 0, 0.5, 0.8621], ["Si", "1d", 0, 0, 0.5]], "relaxed_in": "r²SCAN", "starting_structure": "a calculated one from the Alexandria database"}, "values": {"plasma_frequency_eV": 5.02, "rms_fermi_velocity_1e5_m_per_s": 10.1, "resistivity_times_mean_free_path_1e-16_ohm_m2": 21.8, "lowest_plasma_frequency_eV": 1.63, "highest_plasma_frequency_eV": 6.04, "resistivity_times_mean_free_path_along_best_axis_1e-16_ohm_m2": 15.5, "resistivity_times_mean_free_path_along_worst_axis_1e-16_ohm_m2": 122}, "ground_state": {"method": "r²SCAN", "program": "dft", "energy_above_hull_meV_per_atom": 40, "magnetic_order": "none"}, "notes_on_the_results": {"notes": ["The plasma frequency is 6.04 eV in the ab plane and 1.63 along c, with a root mean square of 5.02. On their own k-mesh, these sums have 0.18 states per eV and atom at the Fermi level.", "The resistivity times λ is 15.5 × 10⁻¹⁶ Ω m² in the ab plane and 122 along c, with a harmonic mean of 21.8."]}, "run_times": {"this_property": ["r²SCAN single point with band energies (10 atoms, 256 k-points, bands at 50 k-points): 25 s on 4 vCPUs (AMD EPYC).", "r²SCAN single point with band energies, 11 runs (10 atoms, 256 k-points): from 10 s (bands at 126 k-points) to 69 s (bands at 2,380 k-points) on 16 vCPUs (AMD EPYC), summing to 6.0 min.", "BoltzTraP2, band interpolation and Boltzmann transport, 5 runs (10 atoms, 5 bands): from 8 s (276 irreducible k-points) to 29 s (1,768 irreducible k-points) on 4 vCPUs (AMD EPYC), summing to 67 s.", "BoltzTraP2, band interpolation and Boltzmann transport (10 atoms, 5 bands, 4,761 irreducible k-points): 1.9 min on 32 vCPUs (AMD EPYC).", "Together these used 2.7 vCPU-hours."]}}